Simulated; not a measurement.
{"formula": "K4CaNp3O12", "space_group": "Im-3m", "property": "refractive index and optical absorption", "method": {"name": "r²SCAN by independent particles, moved to HSE06's gap, without excitons, local fields, phonons or spin–orbit coupling", "program": "dft", "known_error": "We have no test on magnets, and in our tests on 54 other crystals with direct gaps over 1.2 eV, it missed the refractive index measured below the gap by 3% on average."}, "notes": ["Spin–orbit coupling, which is left out, splits a partly filled f shell, and may change the gap and this spectrum markedly.", "The onsets share the error of HSE06's gap. We have no test on such magnets, and in our tests on four magnetic dioxides of actinides HSE06 missed the measured gap by 0.3 eV on average.", "The remaining notes are on the crystal's structure and ground state.", "A partly filled 5f shell has several states in r²SCAN, and a calculation can end in one that is up to 0.1 eV per atom above the lowest, with another gap and another ranking of the magnetic orders.", "The ground state's moments on neptunium are the spins alone, without the orbital moments that spin–orbit coupling brings. The real moments on neptunium, and their order, may be quite different, or they may vanish.", "r²SCAN puts the filled 5f levels of neptunium too high and the empty ones too low, so the real gap may be much wider than r²SCAN's, as it was by 1.5 to 2 eV in our tests of three dioxides.", "With spin–orbit coupling a gap in r²SCAN is usually too narrow, so it needn't be nearer the real one than the gap without.", "r²SCAN can choose the wrong magnetic order, or give one to a crystal that really has none."], "caution": "Some of these results are doubtful; see the notes after them.", "structure": {"cell": {"a": 8.535}, "sites": [["K", "8c", 0.25, 0.25, 0.25], ["Ca", "2a", 0, 0, 0], ["Np", "6b", 0, 0.5, 0.5], ["O", "12d", 0.25, 0, 0.5], ["O", "12e", 0.2742, 0, 0]], "relaxed_in": "r²SCAN", "starting_structure": "a calculated one from the Alexandria database"}, "values": {"refractive_index_at_long_wavelengths": 1.99, "electronic_permittivity": 3.95, "refractive_index_at_589_nm": 2.04, "abbe_number": 24, "onset_of_direct_absorption_at_1_per_μm_eV": 4.39, "onset_above_band_gap_eV": 0.73, "onset_of_direct_absorption_at_10_per_μm_eV": 4.59, "direct_absorption_at_589_nm_per_μm": 0, "efficiency_of_an_ideal_solar_cell_0.5_μm_thick_by_direct_absorption_percent": 0.0}, "ground_state": {"method": "r²SCAN", "program": "dft", "energy_above_hull_meV_per_atom": 0, "magnetic_order": "antiferromagnetic"}, "notes_on_the_results": {"notes": ["Every transition is moved up by 1.98 eV, which makes the least direct gap 3.70 eV, as in HSE06. The band gap in HSE06 is 3.66 eV, and without phonons nothing is absorbed between the two. The calculated cell, of 40 atoms, is nearly 8 copies of a smaller one, whose bands it folds together, so the least direct gap here may be an indirect gap of that smaller cell.", "The transition across r²SCAN's least direct gap is forbidden or nearly so: its Kane energy 2|p|²/m is under 0.01 eV. The first transition at that point whose mean Kane energy is 1 eV or more lies 0.89 eV higher.", "Direct absorption that is under 1 per μm, but can still matter in a thick piece, begins at the least direct gap of 3.70 eV.", "Up to 11 eV, the mean ε₂, smoothed by 0.1 eV, has 6 peaks, of which the lowest in energy and the most prominent are 3.8 at 4.8 eV, 3.7 at 5.5 eV, 3.8 at 7.2 eV and 3.1 at 8.6 eV.", "The shift exceeds the gap that it corrects, so the strength of the absorption near the edge is uncertain. Where that absorption is strong, the index is uncertain too, even at long wavelengths. In a magnet one shift for all transitions is crude, and those within an ion's own shell, which colour many such crystals, are missing. With Np, spin–orbit coupling could lower the edge by anything from almost nothing to about 1.2 eV, and no value from this spectrum is corrected for that. If p, d or f levels of Np form a band edge, spin–orbit coupling mixes them, which can brighten a weak or forbidden transition, though not one that parity forbids. r²SCAN misplaces the f levels of Np, so the transitions from or to them are unreliable.", "The remaining notes are on the crystal's structure and ground state.", "The ground state's band edges weren't searched for again with spin–orbit coupling, so its gap with that may be too wide."]}, "run_times": {"this_property": ["HSE06 single point with band energies, 2 runs (40 atoms, 3×3×3 k-mesh, bands at 3 k-points, spin-polarised): 7.7 to 8.1 min each on 32 vCPUs (Intel Xeon).", "PBEsol+U single point, 2 runs (40 atoms, 4 k-points, spin-polarised): 22 to 35 s each on 4 vCPUs (Intel Xeon).", "PBEsol+U search for the lowest filling of the orbitals (40 atoms, 4 k-points, spin-polarised, light settings): 31 s on 4 vCPUs (Intel Xeon).", "r²SCAN single point with independent-particle optics, 2 runs (40 atoms, 54 k-points, spin-polarised): 48 s (1 k-point for the optics, 141 empty bands) and 17 min (210 empty bands, k·p interpolation between the k-points) on 16 vCPUs (Intel Xeon).", "Together these used 13 vCPU-hours."]}}